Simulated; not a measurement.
{"series": "Capture at the levels of Fe_Si in orthorhombic Si₂N₂O", "what_changes": "the charge", "about": "These values are gathered from the members' own records, and the series may have further members that aren't given here. A pair of members is compared in the methods that have both. The methods disagree on it if two put it in opposite orders, each by more than any stated margin, and it's otherwise too close to tell if one is within that margin. Signs are counted likewise. A percentage is null where the mean size is within the margin. Agreement between methods doesn't show that they're right.", "quantities": [{"quantity": "the level above the valence band, in eV", "methods_and_checks": ["DFT, in supercells of 120 to 224 sites, with the screened hybrid HSE06, r²SCAN with 1/ε∞ of exact exchange (DD-r²SCAN), the middle-range hybrid HISS and plain r²SCAN. Each has its own band edges and its own curves, along the line between the two charges' minima. A small v is a vacancy. HSE06's levels passed their lab check, missing 55 measured ones, mostly in Si, Ge and GaN, by 0.13 eV on average (10% of the gap), while HISS's and r²SCAN's failed it. HSE06's differences within a host missed by 0.14 eV, nearly their own mean size, its only three in oxides were about 0.4 eV too shallow, and no gate oxide or silicon nitride was checked."], "members": [{"member": "(+1/0)", "note": "Its own record has further notes.", "HSE06": 0.18, "DD-r²SCAN": 1.05, "HISS": 0.65, "r²SCAN": 0.13}, {"member": "(0/-1)", "HSE06": 1.09, "DD-r²SCAN": 1.74, "HISS": 1.35, "r²SCAN": 1.05}, {"member": "(-1/-2)", "HSE06": 4.65, "DD-r²SCAN": 5.64, "HISS": 4.93, "r²SCAN": 4.27}], "agreement": {"margin": 0.03, "all methods": {"on_each_member's_sign": {"agree": 3, "disagree": 0}, "on_each_pair's_order": {"agree": 3, "disagree": 0}}, "DD-r²SCAN against HSE06": {"on_each_member's_sign": {"agree": 3, "disagree": 0}, "on_each_pair's_order": {"agree": 3, "disagree": 0}, "mean_difference": 0.837, "mean_absolute_difference_as_percent_of_the_mean_size": 42.4, "mean_absolute_difference_in_changes_between_members_as_percent_of_their_mean_size": 7.6}, "HISS against HSE06": {"on_each_member's_sign": {"agree": 3, "disagree": 0}, "on_each_pair's_order": {"agree": 3, "disagree": 0}, "mean_difference": 0.337, "mean_absolute_difference_as_percent_of_the_mean_size": 17.1, "mean_absolute_difference_in_changes_between_members_as_percent_of_their_mean_size": 4.7}, "r²SCAN against HSE06": {"on_each_member's_sign": {"agree": 3, "disagree": 0}, "on_each_pair's_order": {"agree": 3, "disagree": 0}, "mean_difference": -0.157, "mean_absolute_difference_as_percent_of_the_mean_size": 7.9, "mean_absolute_difference_in_changes_between_members_as_percent_of_their_mean_size": 7.6}}}, {"quantity": "the mean of the two charges' relaxation energies, in eV", "methods_and_checks": ["DFT, in supercells of 120 to 224 sites, with the screened hybrid HSE06, r²SCAN with 1/ε∞ of exact exchange (DD-r²SCAN), the middle-range hybrid HISS and plain r²SCAN. Each has its own band edges and its own curves, along the line between the two charges' minima. A small v is a vacancy. These missed their lab check: 20 in HSE06, mostly in GaN, were too large by 0.17 eV on average (53% of their mean), as an offset and not a factor, though changes within a host were good to 28%."], "members": [{"member": "(+1/0)", "note": "Its own record has further notes. HSE06's and r²SCAN's rest on an extended curve.", "HSE06": 0.66, "DD-r²SCAN": 0.93, "HISS": 0.92, "r²SCAN": 0.66}, {"member": "(0/-1)", "HSE06": 0.77, "DD-r²SCAN": 0.95, "HISS": 0.94, "r²SCAN": 0.73}, {"member": "(-1/-2)", "HSE06": 0.77, "DD-r²SCAN": 0.83, "HISS": 0.83, "r²SCAN": 0.72}], "agreement": {"margin": 0.03, "all methods": {"on_each_member's_sign": {"agree": 3, "disagree": 0}, "on_each_pair's_order": {"agree": 0, "too_close_to_tell": 2}}, "DD-r²SCAN against HSE06": {"on_each_member's_sign": {"agree": 3, "disagree": 0}, "on_each_pair's_order": {"agree": 0, "too_close_to_tell": 2}, "mean_difference": 0.17, "mean_absolute_difference_as_percent_of_the_mean_size": 23.2, "mean_absolute_difference_in_changes_between_members_as_percent_of_their_mean_size": 190.9}, "HISS against HSE06": {"on_each_member's_sign": {"agree": 3, "disagree": 0}, "on_each_pair's_order": {"agree": 0, "too_close_to_tell": 2}, "mean_difference": 0.163, "mean_absolute_difference_as_percent_of_the_mean_size": 22.3, "mean_absolute_difference_in_changes_between_members_as_percent_of_their_mean_size": 181.8}, "r²SCAN against HSE06": {"on_each_member's_sign": {"agree": 3, "disagree": 0}, "on_each_pair's_order": {"agree": 2, "disagree": 0}, "mean_difference": -0.03, "mean_absolute_difference_as_percent_of_the_mean_size": 4.1, "mean_absolute_difference_in_changes_between_members_as_percent_of_their_mean_size": 45.5}}}, {"quantity": "the classical barrier to capturing a hole, in eV, where the level is in the gap and the curves give one under 2.5", "methods_and_checks": ["DFT, in supercells of 120 to 224 sites, with the screened hybrid HSE06, r²SCAN with 1/ε∞ of exact exchange (DD-r²SCAN), the middle-range hybrid HISS and plain r²SCAN. Each has its own band edges and its own curves, along the line between the two charges' minima. A small v is a vacancy. These missed their lab check: half of 16 in HSE06 were 0.12 to 2.3 eV where the measured activation energy is under 0.09, so a high one doesn't show that the real capture is slow."], "members": [{"member": "(+1/0)", "note": "Its own record has further notes. DD-r²SCAN's and r²SCAN's rest on an extended curve.", "HSE06": 0.08, "DD-r²SCAN": 0.01, "HISS": 0.02}, {"member": "(0/-1)", "note": "HSE06's, DD-r²SCAN's, HISS's and r²SCAN's rest on an extended curve.", "HSE06": 0.07, "HISS": 0.08, "r²SCAN": 0.07}, {"member": "(-1/-2)", "note": "HSE06's is over 2.5."}]}]}